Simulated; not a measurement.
{"formula": "La4NiAl", "space_group": "P2_1/m", "property": "orbital make-up of the electronic states", "method": {"name": "r²SCAN, with Löwdin's projections of the states", "program": "our DFT code", "known_error": "In our tests on 61 crystals, our DFT code and VASP agreed within 0.05 eV on a centre and 1 point on a share nine times in ten, but another choice of orbitals often changes a share by 10 to 60% of itself, and typically moves a centre by 0.1 eV, or by 0.3 for an early metal's d and 0.7 for a metal's p."}, "notes": ["Our DFT code projects the states on free atoms' orbitals, made orthogonal by Löwdin's method, and our own script averages over energy, so counts and shares are approximate.", "A shell's centre is the mean energy of the middle 80% of its filled states, over all its element's atoms, and its marks are the means around their 10% and 90% points. Its count includes its share of the bonds, so a formally empty shell has one too.", "Energies are from the Fermi level, and states are counted down to −12 eV, or −17 for La 5d and Al 3p. A shell may have gaps between its marks, so its centre is a mean and needn't be a level. Weight in a distant band can pull a mark far out, and the centre too.", "Densities of states are of both spins, and are converged to about 5%, except beside narrow peaks and in dips. Those at the Fermi level are averaged over about 0.1 eV, so beside a steep edge they take in its tail.", "The rest of the states lies in shells that aren't named, such as most elements' outer s, or in no orbital, as between the atoms. Most metals' empty p shells aren't projected on, so their neighbours' counts and shares take in part of that weight.", "The d shell of La is wide enough to take in part of the neighbours' states, so its weight in the filled states and at the Fermi level can be too high.", "The f shell of La is empty in the free atom, so its count is mixed in from other states, and its weight in the filled states and at the Fermi level depends much on the projection."], "caution": "The crystal's structure or ground state is in some doubt; see the notes after the results.", "values": {"filled_shells": {"La 5d": {"electrons_per_atom": 2.3, "centre_eV": -1.41, "lower_mark_eV": -3.5, "upper_mark_eV": -0.2}, "La 4f": {"electrons_per_atom": 0.1, "centre_eV": -1.14, "lower_mark_eV": -2.6, "upper_mark_eV": -0.2}, "Ni 3d": {"electrons_per_atom": 8.8, "centre_eV": -2.15, "lower_mark_eV": -2.5, "upper_mark_eV": -1.5}, "Al 3p": {"electrons_per_atom": 2.1, "centre_eV": -1.24, "lower_mark_eV": -2.2, "upper_mark_eV": -0.4}}, "states_at_the_fermi_level_per_eV_per_atom": 0.95, "mean_states_per_eV_per_atom_in_ranges_from_the_fermi_level": {"−1.5 to 0 eV": 0.99, "−0.3 to 0 eV": 0.97, "0 to 0.3 eV": 1.09, "0 to 1.5 eV": 1.26}, "shares_at_the_fermi_level_percent": {"La 5d": 67, "Al 3p": 9, "La 4f": 7, "Ni 3d": 5, "the rest": 12}, "states_at_the_fermi_level_per_eV_per_atom_of_its_element": {"La 5d": 0.95, "La 4f": 0.1, "Ni 3d": 0.31, "Al 3p": 0.51}}, "structure": {"cell": {"a": 5.739, "b": 7.179, "c": 8.65, "beta": 102.47}, "sites": [["La", "2e", 0.1135, 0.25, 0.0361], ["La", "2e", 0.7863, 0.25, 0.6068], ["La", "4f", 0.3608, 0.5095, 0.7598], ["Ni", "2e", 0.6423, 0.25, 0.9514], ["Al", "2e", 0.2229, 0.25, 0.4144]], "relaxed_in": "r²SCAN", "starting_structure": "a calculated one from the Alexandria database"}, "ground_state": {"method": "r²SCAN", "program": "our DFT code", "energy_above_hull_meV_per_atom": 58, "magnetic_order": "ferromagnetic", "kind_of_order_is_decided_in_this_method": false}, "notes_on_the_results": {"notes": ["Within 1.5 eV of the Fermi level the density of states, per eV and atom and averaged over about 0.1 eV, is highest (1.71) at the upper end of that range. Within 1.5 eV of the Fermi level it is lowest (0.72) at −0.85 eV.", "The remaining notes are on the crystal's structure and ground state.", "The magnetic order is undecided, since a rougher run with opposed spins, which are slight within the atomic spheres, ended near or below parallel spins and wasn't followed up. DFT often gives a metal weak moments that the real one lacks, so this one's may not be real."]}, "run_times": {"this_property": ["Our DFT code, r²SCAN single point with density of states (12 atoms, 175 k-points, 864-point k-mesh for the density of states, spin-polarised): 2.6 min on 16 vCPUs (AMD EPYC)."]}}